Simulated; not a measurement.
{"series": "Capture at the levels of F_O–La_Al in α-Al₂O₃", "what_changes": "the charge", "about": "These values are gathered from the members' own records, and the series may have further members that aren't given here. A pair of members is compared in the methods that have both. The methods disagree on it if two put it in opposite orders, each by more than any stated margin, and it's otherwise too close to tell if one is within that margin. Signs are counted likewise. A percentage is null where the mean size is within the margin. Agreement between methods doesn't show that they're right.", "quantities": [{"quantity": "the level above the valence band, in eV", "methods_and_checks": ["DFT, in supercells of 120 to 224 sites, with the screened hybrid HSE06, r²SCAN with 1/ε∞ of exact exchange (DD-r²SCAN), the middle-range hybrid HISS and plain r²SCAN. Each has its own band edges and its own curves, along the line between the two charges' minima. A small v is a vacancy. HSE06's levels passed their lab check, missing 55 measured ones, mostly in Si, Ge and GaN, by 0.13 eV on average (10% of the gap), while HISS's and r²SCAN's failed it. HSE06's differences within a host missed by 0.14 eV, nearly their own mean size, its only three in oxides were about 0.4 eV too shallow, and no gate oxide or silicon nitride was checked."], "members": [{"member": "(+3/+2)", "note": "Its own record has further notes. It's outside the gap in r²SCAN. The search for starts, in HSE06 or r²SCAN, met a state well under its own lowest F_O–La_Al(+3), at this charge or another, in which the host had rearranged further or another defect had formed. That state wasn't taken as a start. The search for starts, in HSE06 or r²SCAN, met a state well under its own lowest F_O–La_Al(+2), at this charge or another, in which the host had rearranged further or another defect had formed. That state wasn't taken as a start.", "HSE06": 0.05, "DD-r²SCAN": 1.07, "HISS": 0.52, "r²SCAN": -0.53}, {"member": "(+2/+1)", "note": "Its own record has further notes. It's outside the gap in r²SCAN. The search for starts, in HSE06 or r²SCAN, met a state well under its own lowest F_O–La_Al(+2), at this charge or another, in which the host had rearranged further or another defect had formed. That state wasn't taken as a start.", "HSE06": 0.51, "DD-r²SCAN": 1.49, "HISS": 0.95, "r²SCAN": -0.08}, {"member": "(0/-1)", "note": "0 is never the stable charge. Its own record has further notes. In F_O–La_Al(0), F has left its site. In F_O–La_Al(-1), F has left its site.", "HSE06": 6.58, "DD-r²SCAN": 7.87, "HISS": 7.4, "r²SCAN": 5.9}, {"member": "(-1/-2)", "note": "Its own record has further notes. In F_O–La_Al(-1), F has left its site. In F_O–La_Al(-2), F has left its site.", "HSE06": 7.42, "DD-r²SCAN": 8.48, "HISS": 8.13, "r²SCAN": 6.57}], "agreement": {"margin": 0.03, "all methods": {"on_each_pair's_order": {"agree": 6, "disagree": 0}}, "DD-r²SCAN against HSE06": {"on_each_member's_sign": {"agree": 4, "disagree": 0}, "on_each_pair's_order": {"agree": 6, "disagree": 0}, "mean_difference": 1.09, "mean_absolute_difference_as_percent_of_the_mean_size": 29.9, "mean_absolute_difference_in_changes_between_members_as_percent_of_their_mean_size": 3.4}, "HISS against HSE06": {"on_each_member's_sign": {"agree": 4, "disagree": 0}, "on_each_pair's_order": {"agree": 6, "disagree": 0}, "mean_difference": 0.61, "mean_absolute_difference_as_percent_of_the_mean_size": 16.8, "mean_absolute_difference_in_changes_between_members_as_percent_of_their_mean_size": 4.9}, "r²SCAN against HSE06": {"on_each_pair's_order": {"agree": 6, "disagree": 0}, "mean_difference": -0.675, "mean_absolute_difference_as_percent_of_the_mean_size": 18.5, "mean_absolute_difference_in_changes_between_members_as_percent_of_their_mean_size": 3.2}}}, {"quantity": "the mean of the two charges' relaxation energies, in eV", "methods_and_checks": ["DFT, in supercells of 120 to 224 sites, with the screened hybrid HSE06, r²SCAN with 1/ε∞ of exact exchange (DD-r²SCAN), the middle-range hybrid HISS and plain r²SCAN. Each has its own band edges and its own curves, along the line between the two charges' minima. A small v is a vacancy. These missed their lab check: 20 in HSE06, mostly in GaN, were too large by 0.17 eV on average (53% of their mean), as an offset and not a factor, though changes within a host were good to 28%."], "members": [{"member": "(+3/+2)", "note": "Its own record has further notes. r²SCAN's rests on an extended curve.", "HSE06": 1.28, "DD-r²SCAN": 1.7, "HISS": 1.68, "r²SCAN": 0.64}, {"member": "(+2/+1)", "note": "Its own record has further notes. r²SCAN's rests on an extended curve.", "HSE06": 1.39, "DD-r²SCAN": 1.72, "HISS": 1.7, "r²SCAN": 0.9}, {"member": "(0/-1)", "note": "0 is never the stable charge. Its own record has further notes. In F_O–La_Al(0), F has left its site. In F_O–La_Al(-1), F has left its site.", "HSE06": 1.9, "DD-r²SCAN": 2.01, "HISS": 2.05, "r²SCAN": 1.84}, {"member": "(-1/-2)", "note": "Its own record has further notes. In F_O–La_Al(-1), F has left its site. In F_O–La_Al(-2), F has left its site.", "HSE06": 1.36, "DD-r²SCAN": 1.46, "HISS": 1.45, "r²SCAN": 1.32}], "agreement": {"margin": 0.03, "all methods": {"on_each_member's_sign": {"agree": 4, "disagree": 0}}, "DD-r²SCAN against HSE06": {"on_each_member's_sign": {"agree": 4, "disagree": 0}, "mean_difference": 0.24, "mean_absolute_difference_as_percent_of_the_mean_size": 16.2, "mean_absolute_difference_in_changes_between_members_as_percent_of_their_mean_size": 62.4}, "HISS against HSE06": {"on_each_member's_sign": {"agree": 4, "disagree": 0}, "mean_difference": 0.237, "mean_absolute_difference_as_percent_of_the_mean_size": 16.0, "mean_absolute_difference_in_changes_between_members_as_percent_of_their_mean_size": 57.7}, "r²SCAN against HSE06": {"on_each_member's_sign": {"agree": 4, "disagree": 0}, "on_each_pair's_order": {"agree": 5, "disagree": 0}, "mean_difference": -0.307, "mean_absolute_difference_as_percent_of_the_mean_size": 20.7, "mean_absolute_difference_in_changes_between_members_as_percent_of_their_mean_size": 118.0}}}, {"quantity": "the classical barrier to capturing an electron, in eV, where the level is in the gap and the curves give one under 2.5", "methods_and_checks": ["DFT, in supercells of 120 to 224 sites, with the screened hybrid HSE06, r²SCAN with 1/ε∞ of exact exchange (DD-r²SCAN), the middle-range hybrid HISS and plain r²SCAN. Each has its own band edges and its own curves, along the line between the two charges' minima. A small v is a vacancy. These missed their lab check: half of 16 in HSE06 were 0.12 to 2.3 eV where the measured activation energy is under 0.09, so a high one doesn't show that the real capture is slow."], "members": [{"member": "(+3/+2)", "note": "Its own record has further notes. HSE06's is over 2.5."}, {"member": "(+2/+1)", "note": "Its own record has further notes. HSE06's is over 2.5."}, {"member": "(0/-1)", "note": "0 is never the stable charge. Its own record has further notes. In F_O–La_Al(0), F has left its site. In F_O–La_Al(-1), F has left its site.", "HSE06": 0.01, "DD-r²SCAN": 0.04, "HISS": 0.0, "r²SCAN": 0.04}, {"member": "(-1/-2)", "note": "Its own record has further notes. In F_O–La_Al(-1), F has left its site. In F_O–La_Al(-2), F has left its site.", "HSE06": 0.09, "DD-r²SCAN": 0.0, "HISS": 0.01}]}, {"quantity": "the classical barrier to capturing a hole, in eV, where the level is in the gap and the curves give one under 2.5", "methods_and_checks": ["DFT, in supercells of 120 to 224 sites, with the screened hybrid HSE06, r²SCAN with 1/ε∞ of exact exchange (DD-r²SCAN), the middle-range hybrid HISS and plain r²SCAN. Each has its own band edges and its own curves, along the line between the two charges' minima. A small v is a vacancy. These missed their lab check: half of 16 in HSE06 were 0.12 to 2.3 eV where the measured activation energy is under 0.09, so a high one doesn't show that the real capture is slow."], "members": [{"member": "(+3/+2)", "note": "Its own record has further notes. DD-r²SCAN's rests on an extended curve.", "DD-r²SCAN": 0.05}, {"member": "(+2/+1)", "note": "Its own record has further notes. HSE06's, DD-r²SCAN's and HISS's rest on an extended curve.", "DD-r²SCAN": 0.0, "HISS": 0.07}, {"member": "(0/-1)", "note": "0 is never the stable charge. Its own record has further notes. In F_O–La_Al(0), F has left its site. In F_O–La_Al(-1), F has left its site. HSE06's is over 2.5."}, {"member": "(-1/-2)", "note": "Its own record has further notes. In F_O–La_Al(-1), F has left its site. In F_O–La_Al(-2), F has left its site. HSE06's is over 2.5."}]}]}